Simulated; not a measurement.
{"formula": "Tb4ZrAl15", "space_group": "R-3m", "property": "relaxed structure and formation energy", "method": {"name": "r²SCAN", "program": "our DFT code", "known_error": "On compounds of trivalent lanthanides with 4f in the core in our tests, it missed measured volumes by 1.5% and five formation enthalpies by 0.1 eV per atom on average. Its competing phases and elements may have used one too. Put on one zero, their energies agreed within 0.13 meV per atom in nine of ten, but about one magnetic run in fifty ended in another state."}, "notes": ["A learned potential took the relaxation's first steps, and DFT finished it. No distortion of lower symmetry was looked for, except any that an order of spins or orbitals brings, so the crystal may be unstable against one.", "The hull is built from a list of measured and predicted phases of these elements, in the same method. Most of those were relaxed by a learned potential and then loosely by DFT, which in a few left the potential's cell as it was.", "The states at the Fermi level are averaged over about 0.1 eV.", "A label such as Tb1 counts that element's sites, in the structure's order.", "Our list of phases has no other structure of this formula, so none was compared.", "Tb is calculated as trivalent, with its 4f electrons held in the core, so their moment and levels are left out. Its PAW file is pslibrary's, regenerated with an added f projector that was set by agreement with VASP.", "Holding 4f in the core leaves false steps in formation energy from one lanthanide to the next. The energy above the hull mostly cancels these steps. A frozen 4f shell overstates the lanthanides' contraction. In our r²SCAN tests against measured cells, insulators' volumes were typically 2% too large with Pr or Nd and 1 to 2% too small with Dy to Tm, against 0.5% too large with Y, La or Lu."], "structure": {"cell": {"a": 6.018, "c": 35.831}, "sites": [["Tb", "6c", 0, 0, 0.131], ["Tb", "6c", 0, 0, 0.3997], ["Zr", "3a", 0, 0, 0], ["Al", "9e", 0.5, 0, 0], ["Al", "18h", 0.1517, 0.8483, 0.7313], ["Al", "18h", 0.1645, 0.8355, 0.1999]], "relaxed_in": "r²SCAN", "before_relaxation": {"source": "a calculated one from the Materials Project", "space_group": "R-3m", "cell": {"a": 6.069, "c": 36.042}, "sites": [["Tb", "6c", 0, 0, 0.1308], ["Tb", "6c", 0, 0, 0.3998], ["Zr", "3a", 0, 0, 0], ["Al", "9e", 0.5, 0, 0], ["Al", "18h", 0.1517, 0.8483, 0.7313], ["Al", "18h", 0.164, 0.836, 0.1996]]}}, "values": {"formation_energy_eV_per_atom": -0.46, "energy_above_hull_meV_per_atom": 33, "band_gap_eV": 0.0, "states_at_fermi_level_per_eV_per_atom": 0.26, "unenhanced_sommerfeld_coefficient_mJ_per_K2_per_mol_of_atoms": 0.61, "density_g_per_cm3": 5.02, "volume_Å3_per_atom": 18.73, "magnetic_order_without_4f_moments": "none", "dimensions_of_bonding": 3, "is_polar": false, "nearest_neighbours_Å": {"Al–Al": 2.74, "Tb–Al": 2.95, "Zr–Al": 2.99}, "neighbours": {"Tb1": "12 Al (3 at 3.00, 6 at 3.01 and 3 at 3.04 Å) [cuboctahedron]", "Tb2": "12 Al (3 at 2.95, 3 at 2.98 and 6 at 3.01 Å) [anticuboctahedron]", "Zr": "12 Al (6 at 2.99 and 6 at 3.01 Å) [cuboctahedron]", "Al1": "8 Al (4 at 2.85 and 4 at 3.01 Å), 2 Tb at 2.95 Å and 2 Zr at 3.01 Å [cuboctahedron]", "Al2": "8 Al at 2.74 to 3.28 Å, 1 Zr at 2.99 Å and 3 Tb (2 at 3.01 and 1 at 3.04 Å) [anticuboctahedron]", "Al3": "8 Al (2 at 2.96, 4 at 2.97 and 2 at 3.05 Å) and 4 Tb (1 at 2.98, 1 at 3.00 and 2 at 3.01 Å) [cuboctahedron]"}, "lowest_mixture_of_other_formulas": [{"formula": "TbAl3", "space_group": "P6_3/mmc", "share_of_atoms": 0.8, "formation_energy_eV_per_atom": -0.485, "structure_is_from": "the Materials Project"}, {"formula": "ZrAl3", "space_group": "I4/mmm", "share_of_atoms": 0.2, "formation_energy_eV_per_atom": -0.525, "structure_is_from": "the Materials Project"}], "energy_above_that_mixture_meV_per_atom": 33}, "notes_on_the_results": {"notes": ["The formation energy is relative to hcp Tb (taken without spin, though weak 5d moments would lower it by about 20 meV per atom), ω-Zr (lower in r²SCAN than its usual form) and fcc Al.", "The relaxed crystal is itself among the listed phases, one from the Materials Project, and the Materials Project or the COD lists a sample in its space group.", "No moments survive from a start with parallel spins."]}, "run_times": {"relaxation_and_ground_state": ["The learned potential PET-OMat, first guess at the structure, which DFT may not use (20 atoms): 7 s on 4 vCPUs (Intel Xeon).", "Our DFT code, r²SCAN single point, 2 runs (20 atoms): 12 s (100 k-points, light settings) and 21 s (32 k-points, spin-polarised) on 4 vCPUs (AMD EPYC).", "Our DFT code, r²SCAN single point, 2 runs (20 atoms): 7 s (256 k-points) and 9 s (100 k-points, spin-polarised, light settings) on 16 vCPUs (AMD EPYC).", "Our DFT code, r²SCAN relaxation, 2 runs (20 atoms): 9 s (108 k-points, 5 steps) and 18 s (256 k-points, 4 steps) on 16 vCPUs (AMD EPYC).", "Our DFT code, r²SCAN single point with band energies (20 atoms, 196 k-points, bands at 94 k-points): 17 s on 16 vCPUs (AMD EPYC).", "Together these used 19 vCPU-minutes."]}}